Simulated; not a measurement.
{"material": "amorphous Si₃₉Hf₃₇Al₂₄ oxide", "nominal_atomic_percent": {"Al": 8.33, "Hf": 12.85, "O": 65.28, "Si": 13.54}, "how_its_cells_were_made": "The learned potential PET-MAD-S 1.6 cooled 6 melts of about 101 atoms (starting temperature 4100 to 4500 K) at 90 to 98 K/ps, with its pressure corrected to DFT's, to 45% of their starting temperature, and then to 300 K in a few ps. VASP, in r²SCAN+rVV10 without spin, then relaxed each glass's atoms and volume at 0 K. Springs kept the hot anions from pairing. So fast a quench leaves more disorder than a real glass has, and the composition may really crystallise or unmix.", "cell": "Number 6 of 6. One cell's values scatter about the glass's.", "atoms_in_the_cell": {"Al": 8, "Hf": 13, "O": 66, "Si": 14}, "structure": {"method": "A learned potential's quench, last relaxed in r²SCAN+rVV10 by our DFT code.", "cubic_cell_side_angstrom": 10.915, "positions_angstrom": {"Al": [[10.58, 9.76, 5.83], [7.91, 7.94, 9.34], [5.97, 9.34, 1.78], [5.19, 7.04, 0.5], [2.93, 9.5, 0.74], [10.86, 2.31, 8.97], [4.91, 7.45, 8.67], [8.11, 8.12, 6.0]], "Hf": [[7.26, 1.36, 0.77], [8.93, 10.64, 8.59], [1.81, 6.3, 1.71], [2.02, 7.0, 9.48], [2.42, 3.48, 4.0], [10.14, 5.25, 9.84], [5.1, 3.35, 1.27], [4.88, 8.6, 4.95], [2.25, 10.59, 4.08], [4.24, 4.55, 9.48], [6.02, 1.53, 8.58], [9.92, 3.96, 4.84], [5.15, 0.9, 4.04]], "O": [[7.96, 7.79, 4.17], [2.67, 5.61, 3.77], [5.55, 5.7, 8.35], [0.66, 3.39, 10.23], [5.73, 2.3, 10.49], [0.35, 6.75, 8.25], [6.22, 7.82, 9.84], [7.31, 0.47, 7.26], [9.86, 3.84, 8.39], [9.02, 8.03, 1.76], [4.58, 4.19, 3.06], [4.0, 6.64, 10.09], [9.25, 4.54, 0.49], [4.83, 10.84, 8.66], [2.91, 8.4, 4.18], [4.57, 3.1, 8.02], [8.75, 6.49, 9.5], [8.95, 10.22, 5.58], [8.65, 3.09, 5.98], [2.68, 10.45, 10.21], [1.62, 4.16, 1.87], [1.0, 1.68, 1.17], [8.17, 8.88, 7.87], [3.23, 3.25, 0.15], [10.31, 5.48, 6.0], [10.84, 10.27, 7.6], [7.54, 0.66, 9.81], [2.56, 5.22, 8.77], [2.52, 10.57, 7.51], [4.63, 8.93, 0.76], [1.41, 7.12, 5.86], [7.07, 0.77, 4.52], [5.55, 4.67, 6.01], [3.15, 3.7, 5.79], [7.25, 3.12, 8.23], [5.48, 9.77, 3.36], [5.42, 5.05, 0.29], [5.58, 1.4, 2.07], [0.62, 9.21, 4.44], [0.67, 3.06, 4.64], [0.84, 5.98, 10.84], [5.2, 2.02, 5.77], [7.44, 6.55, 6.54], [5.0, 7.41, 6.78], [6.5, 7.64, 1.78], [0.69, 7.04, 3.12], [5.16, 6.76, 4.14], [9.96, 8.03, 6.22], [8.87, 9.21, 10.28], [3.42, 8.5, 8.64], [1.21, 1.87, 7.88], [0.89, 0.37, 5.6], [7.9, 5.69, 2.49], [3.97, 10.48, 5.13], [9.48, 1.59, 7.92], [2.07, 7.97, 0.48], [10.29, 10.32, 1.3], [3.13, 1.63, 3.69], [9.17, 1.68, 1.11], [2.45, 10.27, 2.21], [6.62, 9.33, 5.8], [9.39, 3.74, 3.0], [3.91, 6.48, 1.82], [7.51, 10.21, 1.36], [10.5, 0.81, 9.98], [7.17, 3.33, 1.59]], "Si": [[7.46, 10.77, 5.76], [7.87, 7.27, 2.68], [1.61, 3.11, 0.59], [4.22, 5.79, 3.3], [8.98, 9.43, 0.98], [8.68, 2.97, 7.58], [1.16, 0.45, 7.21], [4.6, 3.37, 6.38], [10.53, 0.92, 0.69], [3.39, 10.16, 8.81], [8.45, 4.31, 1.84], [0.02, 6.79, 6.65], [5.97, 6.01, 6.78], [1.42, 7.77, 4.37]]}}, "density": {"method": "The volume that VASP's r²SCAN+rVV10 gave after the learned potential's quench.", "known_error": "It was 4% from the measured density (root mean square) in 45 oxide glasses and dense films.", "g_per_cm3": 5.09}, "thermal_conductivity": {"method": "Calculated by the harmonic theory of Allen and Feldman, in r²SCAN+rVV10 without spin, by our plane-wave PAW DFT code. That relaxed the cell's atoms again at its volume, to 0.003 eV/Å, and found its force constants by perturbation theory, at 500 eV and Γ. They were interpolated to 4×4×4 wavevectors, with the long-ranged forces of the Born charges. A mode's diffusivity sums its couplings to the others by the heat flux, and we gave that sum's delta function a Gaussian's standard deviation of 1.3 meV, which is four spacings of the lower half of the modes. The modes have Bose–Einstein statistics, and the structure is frozen at every temperature. Anharmonicity, the long free paths of sound waves, any electrons' heat and a film's interfaces are left out.", "known_error": "It usually reads low, and it failed its check on films. For about 55 bulk oxide glasses at room temperature, it gave a median 0.8 of the measured value, and 0.65 to 1.1 for eight in ten. About a quarter of those were measured as diffusivities, which we multiplied by our own heat capacities. For 19 oxide and nitride films the median was 0.8 too, but that range was 0.5 to 1.6, and it predicted the changes between one laboratory's films no better than assuming none. In–Zn and In–Ga–Zn oxides read 0.45 to 0.75, and no oxide of Hf or Zr could be checked. Other temperatures are nearly unchecked, and the cold values can be much lower still, as Si₃N₄'s was at 100 K.", "at_300_k_w_per_m_k": 0.676, "along_x_y_and_z_at_300_k_w_per_m_k": [0.643, 0.698, 0.687], "by_temperature_w_per_m_k": {"100 K": 0.328, "150 K": 0.457, "200 K": 0.552, "250 K": 0.623, "300 K": 0.676, "400 K": 0.747, "500 K": 0.79, "600 K": 0.817}}, "dielectric_response": {"method": "Perturbation theory in r²SCAN+rVV10 by our DFT code, on a shifted 2×2×2 mesh, with the ions' part from the harmonic modes at Γ. One soft mode can dominate that part in a cell.", "known_error": "These weren't themselves checked against measurements. In 356 oxide cells both constants were a median 2% above those of a method in VASP, whose static constant erred by about 25% against measured oxides. That one was 1.6 to 1.8 times too high for five of nine films with much La or Zr, and only 0.4 to 0.6 of the four highest measured constants, those of Nb₂O₅, SrTa₂O₆, LaLuO₃ and a bismuth borate.", "electronic_dielectric_constant": 3.03, "static_dielectric_constant": 8.16, "mean_born_charges_e": {"Al": 2.89, "Hf": 4.51, "O": -1.96, "Si": 3.41}}, "run_times": ["r²SCAN+rVV10 relaxation, perturbation theory with a field and Allen–Feldman sums in our DFT code (101 atoms): 533 s on 16 vCPUs (AMD EPYC)."]}